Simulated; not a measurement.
{"formula": "Sr6CaSn3N2", "space_group": "Cmmm", "property": "band gap", "method": {"name": "HSE06, without phonons or spin–orbit coupling, but for the values that name the coupling", "program": "dft", "known_error": "In our tests HSE06 closed several narrow gaps, of up to 0.3 eV, and an optical one of 0.75 eV. A zero can also be false where the real crystal has a lower symmetry."}, "notes": ["The calculation keeps the crystal's symmetry, so it could miss a gap that needs orbitals or charges to order, or atoms to pair."], "structure": {"cell": {"a": 5.169, "b": 25.008, "c": 5.281}, "sites": [["Sr", "4i", 0, 0.1974, 0], ["Sr", "4i", 0, 0.4054, 0], ["Sr", "4j", 0, 0.0937, 0.5], ["Ca", "2a", 0, 0, 0], ["Sn", "2c", 0.5, 0, 0.5], ["Sn", "4j", 0, 0.2894, 0.5], ["N", "4i", 0, 0.1, 0]], "relaxed_in": "r²SCAN", "starting_structure": "a calculated one from the Open Quantum Materials Database"}, "values": {"band_gap_eV": 0.0, "band_gap_with_spin_orbit_eV": 0.0}, "ground_state": {"method": "r²SCAN", "program": "dft", "energy_above_hull_meV_per_atom": 8, "band_gap_eV": 0.0, "band_gap_with_spin_orbit_eV": 0.0, "magnetic_order": "none"}, "notes_on_the_results": {"notes": ["The valence and conduction bands overlap, by at least 0.63 eV.", "When HSE06 is made self-consistent with spin–orbit coupling, any gap is still under 0.05 eV."]}, "run_times": {"this_property": ["HSE06 single point with band energies (12 atoms, 60 k-points, bands at 5 k-points): 27 s on 16 vCPUs (AMD EPYC).", "HSE06+SOC single point with band energies (12 atoms, 60 k-points, bands at 3 k-points): 2.1 min on 32 vCPUs (AMD EPYC).", "Together these used 75 vCPU-minutes."]}}